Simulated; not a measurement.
{"formula": "CsReCl4", "space_group": "Ama2", "property": "band gap", "method": {"name": "HSE06, without phonons or spin–orbit coupling, but for the values that name the coupling", "program": "dft", "known_error": "We have no test on such crystals, and in our tests on other compounds of early transition metals HSE06 was usually wider than the measured gap, mostly an edge of absorption, by 0.4 to 1.0 eV."}, "notes": ["The change that spin–orbit coupling makes to the gap is from HSE06 made self-consistent with it.", "Coordinates of k are in the reciprocal axes of the conventional cell."], "structure": {"cell": {"a": 10.626, "b": 13.995, "c": 13.96}, "sites": [["Cs", "4a", 0, 0, 0], ["Cs", "4b", 0.25, 0.0925, 0.3946], ["Cs", "4b", 0.25, 0.3204, 0.1239], ["Re", "4b", 0.25, 0.1421, 0.7787], ["Re", "8c", 0.1354, 0.2849, 0.731], ["Cl", "4b", 0.25, 0.0614, 0.6343], ["Cl", "4b", 0.25, 0.1626, 0.9434], ["Cl", "4b", 0.25, 0.4262, 0.6839], ["Cl", "4b", 0.25, 0.4663, 0.3383], ["Cl", "8c", 0.0227, 0.1426, 0.7791], ["Cl", "8c", 0.0749, 0.1304, 0.2005], ["Cl", "8c", 0.0983, 0.3527, 0.881], ["Cl", "8c", 0.0992, 0.2484, 0.5714]], "relaxed_in": "r²SCAN+rVV10", "starting_structure": "a calculated one from the Materials Project"}, "values": {"band_gap_eV": 1.81, "gap_type": "indirect, but nearly direct", "valence_top_at": "Γ", "conduction_bottom_at": "zone-boundary point k = (0, 1, 0)", "least_direct_gap_eV": 1.83, "least_direct_gap_at": "zone-boundary point k = (0, 1, 0)", "band_gap_with_spin_orbit_eV": 1.75, "gap_type_with_spin_orbit": "direct, or nearly so", "least_direct_gap_with_spin_orbit_eV": 1.75}, "ground_state": {"method": "r²SCAN+rVV10", "program": "dft", "energy_above_hull_meV_per_atom": 56, "band_gap_eV": 1.28, "band_gap_with_spin_orbit_eV": 1.22, "magnetic_order": "none"}, "run_times": {"this_property": ["HSE06 single point with band energies (36 atoms, 4 k-points, bands at 3 k-points): 27 s on 32 vCPUs (AMD EPYC).", "HSE06 single point (36 atoms, 4 k-points): 19 s on 32 vCPUs (AMD EPYC).", "HSE06+SOC single point (36 atoms, 4 k-points): 2.4 min on 32 vCPUs (AMD EPYC).", "Together these used 1.7 vCPU-hours."]}}